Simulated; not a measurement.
{"formula": "BiScWO6", "space_group": "P-31c", "property": "elastic stiffness", "method": {"name": "r²SCAN, from the stresses under strains of about 1% with the atoms relaxed, at 0 K", "program": "dft", "known_error": "In our tests of r²SCAN on semiconductors and insulators without moments, the bulk modulus was typically 6% from the measured one (167 crystals), and the shear modulus 4%, mostly too high (57)."}, "notes": ["The constants are the independent ones, in Voigt's notation, with x along a and y in the plane of a and b.", "The first three moduli are a polycrystal's, as Hill's means of Reuss's and Voigt's bounds, and they give the sound speeds and the Debye temperature. The hydrostatic bulk modulus is a single crystal's, in the limit of zero pressure. The minimum conductivity is Cahill's estimate of what vibrations alone would carry in the same solid fully disordered, at high temperature, and isn't the crystal's.", "An elastically stable crystal can still have unstable vibrations.", "The values leave out spin–orbit coupling.", "The remaining notes are on the crystal's structure and ground state.", "The gap in r²SCAN is typically 20 to 30% too narrow, by our tests.", "With spin–orbit coupling a gap in r²SCAN is usually too narrow, so it needn't be nearer the real one than the gap without."], "structure": {"cell": {"a": 5.317, "c": 9.769}, "sites": [["Bi", "2b", 0, 0, 0], ["Sc", "2c", "1/3", "2/3", 0.25], ["W", "2d", "2/3", "1/3", 0.25], ["O", "12i", 0.0239, 0.377, 0.6402]], "relaxed_in": "r²SCAN", "starting_structure": "a calculated one from the Alexandria database"}, "values": {"bulk_modulus_GPa": 142, "shear_modulus_GPa": 66.8, "young_modulus_GPa": 173, "poisson_ratio": 0.3, "elastically_stable": true, "elastic_constants_GPa": {"C11": 277, "C12": 128, "C13": 95.8, "C33": 157, "C44": 72.5, "C15": 19.4}, "density_g_per_cm3": 7.41, "hydrostatic_bulk_modulus_GPa": 135, "bulk_modulus_bounds_GPa": [135, 150], "shear_modulus_bounds_GPa": [63.6, 69.9], "universal_anisotropy_index": 0.6, "bulk_over_shear_modulus": 2.13, "young_moduli_along_x_y_z_GPa": [187, 187, 112], "linear_compressibilities_along_x_y_z_per_TPa": [1.35, 1.35, 4.72], "longitudinal_sound_speed_km_per_s": 5.59, "transverse_sound_speed_km_per_s": 3.0, "mean_sound_speed_km_per_s": 3.35, "debye_temperature_K": 421, "minimum_lattice_thermal_conductivity_W_per_m_K": 1.1}, "ground_state": {"method": "r²SCAN", "program": "dft", "energy_above_hull_meV_per_atom": 41, "magnetic_order": "none"}, "run_times": {"this_property": ["r²SCAN relaxation in a fixed cell for the elastic constants, 5 runs (18 atoms, 75 k-points): from 5 s (1 step) to 16 s (6 steps) on 16 vCPUs (AMD EPYC), summing to 62 s."]}}